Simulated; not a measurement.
{"formula": "SiO2", "space_group": "C2/c", "property": "electronic permittivity and Born charges", "method": {"name": "HSE06 perturbation theory, with the ions held, on the structure from r²SCAN", "program": "dft", "known_error": "In our tests of HSE06 on 19 crystals without moments, the electronic permittivity was typically 2% from the measured one, and at worst 35% too low."}, "notes": ["The indices and the reflectance, at normal incidence, hold well below the gap and above the vibrations, and the polarisability is by Clausius and Mossotti's relation. A single permittivity is a mean over directions, and the single index and the reflectance follow from the mean electronic permittivity. The principal indices are listed lowest first, and the birefringence is their spread.", "Tensors have x along a and y in the plane of a and b, and a Born tensor is that of the atom at its site's listed position, with a row for each direction of the field. An element's sites are numbered in the structure's order.", "The structure's stability wasn't tested in HSE06.", "The remaining notes are on the crystal's structure and ground state.", "The gap in r²SCAN is typically 20 to 30% too narrow, by our tests."], "values": {"electronic_permittivity": 2.33, "refractive_index": 1.53, "principal_refractive_indices": [1.521, 1.53, 1.532], "birefringence": 0.012, "reflectance_below_the_gap": 0.044, "electronic_polarisability_Å3_per_formula_unit": 2.79, "electronic_permittivity_tensor": [[2.34, 0, 0], [0, 2.31, 0], [0, 0, 2.34]], "born_charges_e": [{"site": "Si1", "mean": 3.35, "tensor": [[3.53, 0, -0.38], [0, 2.85, 0], [0.08, 0, 3.66]]}, {"site": "Si2", "mean": 3.37, "tensor": [[3.36, 0.23, 0.21], [0.08, 3.43, -0.06], [-0.01, 0.3, 3.31]]}, {"site": "O1", "mean": -1.69, "tensor": [[-2.57, -0.56, 0.33], [-0.45, -1.27, 0.13], [0.31, 0.11, -1.22]]}, {"site": "O2", "mean": -1.68, "tensor": [[-1.19, -0.07, 0.03], [-0.09, -1.33, -0.54], [-0.02, -0.71, -2.51]]}, {"site": "O3", "mean": -1.68, "tensor": [[-1.37, 0.52, -0.38], [0.48, -2.25, 0.48], [-0.33, 0.48, -1.41]]}]}, "measured": ["Measured on SiO2 (α-quartz, P3121): electronic permittivity 2.4.", "Measured on SiO2 (amorphous): electronic permittivity 2.13.", "Measured on SiO2 (amorphous): electronic permittivity 2.25.", "Measured on SiO2 (amorphous, fused quartz): refractive index 1.46 (visible).", "Measured on SiO2 (quartz, P3121): refractive index 1.553 (at 589.3 nm, 293 K).", "Measured on SiO2 (quartz, P3121): size of the birefringence 0.009 (amethyst quartz).", "Measured on SiO2 (quartz, P3121): size of the birefringence 0.009 (approximate value)."], "structure": {"cell": {"a": 13.793, "b": 4.868, "c": 8.713, "beta": 128.86}, "sites": [["Si", "4e", 0, 0.0315, 0.25], ["Si", "8f", 0.1666, 0.2519, 0.1536], ["O", "8f", 0.0642, 0.2247, 0.1861], ["O", "8f", 0.1056, 0.161, 0.9317], ["O", "8f", 0.212, 0.4331, 0.6869]], "relaxed_in": "r²SCAN", "starting_structure": "a measured one from the Crystallography Open Database"}, "ground_state": {"method": "r²SCAN", "program": "dft", "energy_above_hull_meV_per_atom": 0, "magnetic_order": "none"}, "run_times": {"this_property": ["HSE06 single point (18 atoms, 16 k-points): 15 s on 16 vCPUs (AMD EPYC).", "HSE06 DFPT permittivity and Born charges with their ground state (18 atoms, 16 k-points): 6.0 min on 16 vCPUs (Intel Xeon).", "Together these used 99 vCPU-minutes."]}}